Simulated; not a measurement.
{"formula": "RbNa2TaSe4", "space_group": "I-42m", "property": "effective masses", "method": {"name": "r²SCAN+rVV10 without spin–orbit coupling or phonons, as the bare bands' conductivity masses, averaged over each edge's carriers at 300 K", "program": "The DFT code and BoltzTraP2 26.3.1", "known_error": "In our tests against HSE06 with spin–orbit coupling, r²SCAN's mean masses were 8% off for the electrons of 12 semiconductors and 13% off for the holes of nine, which were mostly too light."}, "notes": ["A carrier's mass is the harmonic mean over directions.", "The distance to the next band is the least at one k-point, among the states within 0.1 eV of the edge.", "Spin–orbit coupling on its heavy atoms can change the masses markedly.", "Coordinates of k are in the reciprocal axes of the conventional cell.", "The remaining notes are on the crystal's structure and ground state.", "The gap in r²SCAN+rVV10 is typically 20 to 30% too narrow, by our tests."], "values": {"electron_mass_mₑ": 1.2, "electron_masses_by_direction_mₑ": {"in the ab plane": 1.4, "along c": 0.91}, "electron_density_of_states_mass_mₑ": 1.1, "effective_density_of_conduction_states_at_300_K_per_cm3": 3.1e+19, "conduction_bottom_at": "zone-boundary point k = (0, 0, 1)", "distance_to_the_next_conduction_band_eV": 0.05, "hole_mass_mₑ": 1.6, "hole_masses_by_direction_mₑ": {"in the ab plane": 1.8, "along c": 1.2}, "hole_density_of_states_mass_mₑ": 3.1, "effective_density_of_valence_states_at_300_K_per_cm3": 1.4e+20, "valence_top_at": "zone-boundary point k = (0, 0, 1)", "distance_to_the_next_valence_band_eV": 0.0}, "structure": {"cell": {"a": 7.515, "c": 8.763}, "sites": [["Rb", "2a", 0, 0, 0], ["Na", "4d", 0, 0.5, 0.25], ["Ta", "2b", 0, 0, 0.5], ["Se", "8i", 0.187, 0.187, 0.3462]], "relaxed_in": "r²SCAN+rVV10", "starting_structure": "a calculated one from the Alexandria database"}, "ground_state": {"method": "r²SCAN+rVV10", "program": "dft", "energy_above_hull_meV_per_atom": 23, "magnetic_order": "none"}, "run_times": {"this_property": ["r²SCAN+rVV10 single point with band energies, 2 runs (8 atoms, 45 k-points): 19 s (bands at 30 k-points) and 28 s (bands at 49 k-points) on 4 vCPUs (Intel Xeon).", "r²SCAN+rVV10 single point with band energies, 4 runs (8 atoms, 45 k-points): from 8 s (bands at 129 k-points) to 48 s (bands at 320 k-points) on 16 vCPUs, summing to 94 s.", "BoltzTraP2, band interpolation and Boltzmann transport (8 atoms, 5 bands, 431 irreducible k-points): 13 s on 4 vCPUs (AMD EPYC).", "Together these used 29 vCPU-minutes."]}}